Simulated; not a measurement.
{"formula": "CaNi6Ga4", "space_group": "P-6m2", "property": "optical response and colour of a metal", "method": {"name": "r²SCAN", "program": "dft", "known_error": "In our tests on 21 metals, its reflectance near 633 nm missed the measured one by 4 percentage points in the median, but by 19 to 28 in copper, TiN and AuAl₂, and in an earlier test by 38 in VN."}, "notes": ["The spectrum is that of independent particles, without local fields or spin–orbit coupling. The free electrons' damping isn't calculated, but taken as 0.1 eV. The transitions between bands are smeared by 0.1 eV, and their lifetimes, which would smooth peaks and dips, are left out.", "A reflectance is a flat surface's at normal incidence, and the colour is that of its mirror reflection in daylight. They and ε are means over polarisations. The film is free-standing and has that mean ε, and the sunlight is AM1.5G. The sphere is far smaller than the wavelength, and a value for a range is a mean over photon energy.", "The lowest plasmon is taken as the first energy at which ε₁ rises through zero with an ε₂ under 2, or under 5 if that zero is sharp. The strongest peak of energy loss can lie far higher. Over 8 eV ε₁ often grazes zero, so the plasmon can be many eV wide, and another zero could have counted. Its energy hasn't been tested against measurement."], "values": {"unscreened_plasma_energy_of_free_electrons_eV": 3.46, "least_unscreened_plasma_energy_over_polarisations_eV": 3.13, "polarisation_of_plasmon_and_onset": "across c", "lowest_plasmon_eV": 14.48, "interband_onset_eV": null, "reflectance_percent": {"450 nm": 49, "550 nm": 57, "633 nm": 59, "650 nm": 60}, "permittivity_at_633_nm": {"ε1": -5.6, "ε2": 18}, "interband_ε2": {"0.5 eV": 81, "0.75 eV": 50, "1 eV": 39, "1.25 eV": 35, "1.5 eV": 26, "2 eV": 17, "3 eV": 9.3, "5 eV": 6.9}, "plasmonic_quality_−ε1/ε2_at_633_nm": 0.32, "colour_CIELAB": {"L*": 80, "a*": -2, "b*": 8, "C*": 8}, "sunlight_absorbed_by_an_opaque_piece_percent": 39, "daylight_through_a_10_nm_film_percent": 27, "width_of_hyperbolic_range_eV": 0.0, "absorption_of_a_small_sphere_in_water_um2_per_um3": {"400 to 700 nm": 21, "700 to 1350 nm": 4.7}, "mean_interband_ε2_from_800_to_2500_nm": 43}, "structure": {"cell": {"a": 6.785, "c": 3.752}, "sites": [["Ca", "1a", 0, 0, 0], ["Ni", "3j", 0.5339, 0.4661, 0], ["Ni", "3k", 0.2078, 0.7922, 0.5], ["Ga", "1c", "1/3", "2/3", 0], ["Ga", "3k", 0.8011, 0.1989, 0.5]], "relaxed_in": "r²SCAN", "starting_structure": "a calculated one from the Alexandria database"}, "ground_state": {"method": "r²SCAN", "program": "dft", "energy_above_hull_meV_per_atom": 57, "magnetic_order": "none"}, "notes_on_the_results": {"notes": ["The free electrons' plasma energy is 3.46 eV (3.6 across c and 3.1 along c). The plasmon is given for light polarised across c, where the crystal conducts best. That polarisation's ε₁ first rises through zero at 3.05 eV, but with an ε₂ of 8.7 that is too damped to count as a plasmon. The lowest zero that is sharp, or has little loss, is the plasmon at 14.48 eV.", "For light polarised across c, the ε₂ of the transitions between bands is already over 1 at 0.3 eV, the lowest energy that is looked at, so no onset is given. A clear window, in which it stays under 1 just above the plasmon, is looked for only where the plasmon lies under 5 eV.", "The absorption of a small sphere of it in water has no strong, clear peak between 0.5 and 5 eV, but rises to 78 μm² per μm³ by 5 eV. The sphere's plasmon needs ε₁ near −3.5 and a small ε₂.", "From 3.05 eV to 3.70 eV, ε₁ is negative for one polarisation and positive for another, and that is the widest of several such stretches. But to count as hyperbolic it has to be larger in size than ε₂ in both, and no such range is 0.05 eV wide. Within that stretch it comes nearest at 3.23 eV, where ε is 1.3 + 8.8i across c and −1.6 + 11i along c."]}, "run_times": {"this_property": ["r²SCAN single point with independent-particle optics (11 atoms, 588 k-points, 170 bands, k·p interpolation between the k-points): 1.9 min on 4 vCPUs (AMD EPYC)."]}}